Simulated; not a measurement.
{"formula": "NaSb", "space_group": "P2_1/c", "property": "relaxed structure and ground state", "method": {"name": "AM05", "program": "VASP 6.6.1", "in_general": "The crystal is relaxed with density functional theory in VASP, a plane-wave PAW code, using AM05, a GGA functional, with spin. DFT starts from a learned potential's guess (PET-MAD or PET-OMat) where that lies near the starting structure, and from the starting structure too where the guess goes far. A few collinear magnetic orders are tried wherever a moment survives, and the relaxation keeps the starting symmetry unless such an order lowers it. All this is at 0 K, for perfectly ordered crystals, without zero-point energy, spin–orbit coupling, a Hubbard U or long-range dispersion forces. VASP gives the energies, forces and stresses, and our own optimiser moves the atoms and the cell, with the stress corrected for the finite cutoff."}, "values": {"volume_Å3_per_atom": 29.68, "density_g_per_cm3": 4.05, "formation_energy_eV_per_atom": -0.299, "band_gap_eV": 0.4, "least_direct_gap_eV": 0.61, "magnetic_order": "none"}, "structure": {"cell": {"a": 6.756, "b": 6.359, "c": 12.446, "beta": 117.36}, "sites": [["Na", "4e", 0.2296, 0.0971, 0.3259], ["Na", "4e", 0.2332, 0.6643, 0.5409], ["Sb", "4e", 0.2908, 0.1622, 0.6043], ["Sb", "4e", 0.3083, 0.5944, 0.2969]], "relaxed_in": "AM05", "starting_structure": "a measured one from the Crystallography Open Database", "before_relaxation": {"space_group": "P2_1/c", "cell": {"a": 6.8, "b": 6.34, "c": 12.48, "beta": 117.6}, "sites": [["Na", "4e", 0.2108, 0.1108, 0.3251], ["Na", "4e", 0.2179, 0.6725, 0.5409], ["Sb", "4e", 0.2932, 0.1599, 0.6051], ["Sb", "4e", 0.3076, 0.6006, 0.2954]]}}, "measured": ["Measured at an unlisted temperature: a = 6.800 Å, b = 6.340 Å, c = 12.480 Å and β = 117.60° (Wyckoff, Crystal Structures, volume 1, 1963; COD 9008950). The relaxed volume is 0.4% smaller. In the measured cell, the relaxed fractional coordinates put every atom within 0.16 Å of its measured place."], "notes_on_the_results": {"notes": ["Relaxed NaSb: space group P2_1/c, 16 atoms in the primitive cell, 29.68 Å³ per atom, 4.05 g/cm³", "Neighbours: Na1 has 6 Sb at 3.23 to 3.37 Å and 3 Na (1 at 3.56, 1 at 3.83 and 1 at 3.93 Å). Na2 has 6 Sb at 3.24 to 3.36 Å and 4 Na at 3.52 to 3.93 Å. Sb1 has 2 Sb at 2.86 Å (106° apart) and 6 Na at 3.24 to 3.37 Å. Sb2 has 2 Sb at 2.86 Å (110° apart) and 6 Na at 3.23 to 3.36 Å.", "DFT ends in this structure both from the starting structure and from a learned potential's guess.", "Formation energy: −0.299 eV per atom, from bcc Na (space group Im-3m) and rhombohedral Sb (space group R-3m).", "Magnetism: no moments survive from a start with parallel spins.", "Band gap (AM05): 0.40 eV, indirect, from a point near k = (0.44, 0.39, 0.03) to a point near k = (0.28, 0, −0.05). The least direct gap is 0.61 eV, at a point near k = (0.26, 0.01, 0.04). Here k is in the reciprocal axes of the conventional cell."]}, "run_times": {"this_calculation": ["VASP, AM05 single point, 3 runs (16 atoms): from 43 s (12 k-points, spin-polarised, light settings) to 1.8 min (48 k-points) on 32 vCPUs, summing to 3.6 min.", "The learned potential PET-OMat, finite-difference Hessian to precondition DFT's relaxation, 2 runs (16 atoms): 11 s each on 4 vCPUs (AMD EPYC).", "VASP, AM05 relaxation, 2 runs (16 atoms): 5.2 min (12 k-points, 7 steps) and 6.1 min (24 k-points, 5 steps) on 32 vCPUs.", "VASP, AM05 single point with band energies (16 atoms, 48 k-points, bands at 246 k-points): 14 min on 32 vCPUs (AMD EPYC).", "Together these used 15 vCPU-hours."]}}